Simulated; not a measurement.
{"formula": "C8H10MnN4O6", "space_group": "P2_1/c", "property": "orbital make-up of the electronic states", "method": {"name": "r²SCAN+rVV10, with Löwdin's projections of the states", "program": "our DFT code", "known_error": "In our tests on 61 crystals, our DFT code and VASP agreed within 0.05 eV on a centre and 1 point on a share nine times in ten, but another choice of orbitals often changes a share by 10 to 60% of itself, and typically moves a centre by 0.1 eV, or by 0.3 for an early metal's d and 0.7 for a metal's p."}, "notes": ["Our DFT code projects the states on free atoms' orbitals, made orthogonal by Löwdin's method, and our own script averages over energy, so counts and shares are approximate.", "A shell's centre is the mean energy of the middle 80% of its filled states, over all its element's atoms, and its marks are the means around their 10% and 90% points. Its count includes its share of the bonds, so a formally empty shell has one too.", "Energies are from the valence-band top, and states are counted down to −12 eV. A shell may have gaps between its marks, so its centre is a mean and needn't be a level. Weight in a distant band can pull a mark far out, and the centre too.", "The shares of the highest filled and the lowest empty state are means over any states that are degenerate with them. Those within 0.3 eV can differ, since a flatter band nearby can outweigh that state.", "The rest of the states lies in shells that aren't named, such as most elements' outer s, or in no orbital, as between the atoms. Most metals' empty p shells aren't projected on, so their neighbours' counts and shares take in part of that weight.", "The remaining notes are on the crystal's structure and ground state.", "Without a U, the gap in r²SCAN+rVV10 of a compound with moments on an open d shell can be several times too narrow.", "r²SCAN+rVV10 can choose the wrong magnetic order, or give one to a crystal that really has none."], "caution": "Some of these results are doubtful; see the notes after them.", "structure": {"cell": {"a": 5.046, "b": 11.635, "c": 9.096, "beta": 98.35}, "sites": [["Mn", "2a", 0, 0, 0], ["C", "4e", 0.0169, 0.2482, 0.9105], ["C", "4e", 0.0582, 0.6357, 0.0871], ["C", "4e", 0.2166, 0.1904, 0.8311], ["C", "4e", 0.2404, 0.6319, 0.988], ["O", "4e", 0.2424, 0.0822, 0.8513], ["O", "4e", 0.3096, 0.0255, 0.1899], ["O", "4e", 0.3488, 0.2508, 0.2527], ["N", "4e", 0.1134, 0.6857, 0.4985], ["N", "4e", 0.2669, 0.7395, 0.9384], ["H", "4e", -0.0084, 0.5652, 0.1492], ["H", "4e", 0.3381, 0.1062, 0.221], ["H", "4e", 0.3484, 0.5624, 0.9456], ["H", "4e", 0.3882, 0.7386, 0.362], ["H", "4e", 0.4834, 0.5124, 0.6844]], "relaxed_in": "r²SCAN+rVV10", "starting_structure": "a measured one from the Crystallography Open Database"}, "values": {"filled_shells": {"Mn 3d": {"electrons_per_atom": 5.2, "centre_eV": -1.78, "lower_mark_eV": -4.8, "upper_mark_eV": -0.1}, "C 2p": {"electrons_per_atom": 2.4, "centre_eV": -6.09, "lower_mark_eV": -10.3, "upper_mark_eV": -2.4}, "O 2p": {"electrons_per_atom": 4.8, "centre_eV": -5.01, "lower_mark_eV": -9.1, "upper_mark_eV": -2.6}, "N 2p": {"electrons_per_atom": 3.2, "centre_eV": -6.3, "lower_mark_eV": -10.8, "upper_mark_eV": -2.4}, "H 1s": {"electrons_per_atom": 0.5, "centre_eV": -8.39, "lower_mark_eV": -11.1, "upper_mark_eV": -6.0}}, "shares_within_0.3_eV_of_the_valence_band_top_percent": {"Mn 3d": 67, "O 2p": 19, "N 2p": 6, "C 2p": 1, "the rest": 6}, "shares_within_0.3_eV_of_the_conduction_band_bottom_percent": {"C 2p": 40, "N 2p": 32, "O 2p": 18, "Mn 3d": 4, "H 1s": 1, "the rest": 5}, "shares_of_the_highest_filled_state_percent": {"Mn 3d": 65, "O 2p": 31, "C 2p": 1, "the rest": 3}, "shares_of_the_lowest_empty_state_percent": {"C 2p": 39, "N 2p": 30, "O 2p": 17, "Mn 3d": 10, "the rest": 4}}, "ground_state": {"method": "r²SCAN+rVV10", "program": "our DFT code", "energy_above_hull_meV_per_atom": 177, "magnetic_order": "antiferromagnetic", "kind_of_order_is_decided_in_this_method": false}, "notes_on_the_results": {"notes": ["What a shell has below the lowest energy that is counted, as in the 2s bands of N, O and F, is left out, so its count can be short. That limit may run through a band here, so the marks and centres of C 2p, N 2p and H 1s may depend on it.", "The remaining notes are on the crystal's structure and ground state.", "Its volume ends 7% smaller than in the measured structure from which it began. The calculation leaves out thermal and zero-point expansion.", "The magnetic order is undecided, since the lowest states are too close to rank with confidence.", "The gap depends on the order: in r²SCAN+rVV10 and on the same k-points, another state, with a net moment of 5.0 μB per formula unit, has a gap that is 0.07 eV narrower."]}, "run_times": {"this_property": ["Our DFT code, r²SCAN+rVV10 single point with density of states (58 atoms, 45 k-points, 385-point k-mesh for the density of states, spin-polarised): 8.5 min on 16 vCPUs (Intel Xeon)."]}}